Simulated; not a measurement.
{"material": "Ni₂B on CdZnTe₂(001)", "family": "metallic compounds on III–V and II–VI semiconductors", "design": {"semiconductor": "CdZnTe2", "face": "(001)", "contact": "Ni2B"}, "name": "Ni₂B on CdZnTe₂(001)", "semiconductor": "CdZnTe2", "semiconductor_face": "(001)", "contact": "Ni2B", "contact_structure": "relaxed from COD 1511265", "contact_space_group": "I4/mcm", "spin": "none, so any magnetic order is left out", "terminating_element": null, "segregated_element": null, "method": "Periodic cells of alternating semiconductor and contact, each with two interfaces and its own orientation of the contact, which takes the strain. The learned potential PET-MAD chose each cell's endings and arrangement. Our DFT code then relaxed all but the semiconductor's middle in r²SCAN (PAW, 480 eV). A barrier joins r²SCAN's Fermi level to the bulk's HSE06 band edges through the electrostatic potential in that middle, with spin–orbit coupling in the valence edge. It and the interface energy are means of the cell's two interfaces. The interface energy is against the bulk semiconductor and the strained contact, whose strain energy is the learned potential's, at the chemical potentials given, which are in the middle of any range that is left free, and against the pure element for any added atoms. That with no reservoir has each cell at the potentials that favour it least, of those that the two crystals allow with the difference between the two mixed elements held as given. A relaxation has settled once its forces are under 0.12 eV/Å and the next step promises under 0.03 eV, or once they are under 0.35 eV/Å and two steps have gained under 0.03 eV.", "check_against_measurements": {"summary": "This method failed its comparison with measurements on such contacts. Against 47 published barriers of cleanly laid contacts on III–V crystals, nearly all pure metals and two on an antimony-covered face, it was 0.30 eV off (root mean square), and 0.19 eV too low on average. The difference between two contacts on one crystal was 0.22 eV off, which is worse than the 0.17 eV of predicting none, though the difference between two semiconductors under one metal did beat that. These compounds, the ordered alloys and interface energies are unchecked. So these values are this method's, and aren't known to be a real contact's.", "properties": {}}, "notes": ["every interface is clean and at 0 K; the search lets the outer 3 to 4 Å of each crystal mix, which for a reactive metal can take up most or all of the contact, as that may be only 11 Å thick", "the search is short and can miss the lowest arrangement, and the barriers have no image lowering or band bending", "the k-mesh is shifted to leave out the zone's centre, so states at a band's very edge aren't sampled; a negative barrier means that the Fermi level lies in the band, and its size is rough", "VASP supplied the band edges' small steps from the k-mesh to the true extrema, and the spin–orbit shift", "the two mixed elements' chemical potentials differ as the energies of formation of CdTe and ZnTe do, or as nearly as the contact allows", "CdZnTe₂ is an ordered crystal, which stands for the alloy with equal parts", "a parent compound's calculated gap is 0.2 to 0.4 eV too narrow, so this crystal's is probably narrower than the real alloy's", "the comparison with measurements above has no II–VI crystal; in a separate one, electron barriers on ZnS, ZnTe and CdTe were nearly 0.4 eV too low"], "caution": "Some of these results are doubtful; see the notes after them.", "electron_barrier_eV": 0.93, "hole_barrier_eV": 0.55, "hse06_band_gap_eV": 1.48, "interface_energy_J_per_m2": 1.24, "interface_energy_with_no_reservoir_J_per_m2": 1.7, "values_are": "means over the cells", "cells_without_a_result": 0, "barrier_standard_error_eV": 0.17, "barrier_standard_error_is": "from the difference between a cell's two interfaces", "chemical_potentials_against_the_elements_eV": {"Cd": -0.56, "Zn": -0.56, "Te": -0.56, "Ni": -0.22, "B": -0.43}, "cells": [{"contact_face": "(001)", "contact_strains_percent": [1.4, 1.4], "area_angstrom2": 99.8, "formula": "B48Cd21Ni112Te45Zn20", "electron_barrier_eV": 1.01, "hole_barrier_eV": 0.46, "interface_energy_J_per_m2": 1.26, "rough_electron_barriers_at_the_semiconductors_upper_and_lower_faces_from_the_field_in_its_middle_eV": [1.29, 0.74], "depth_of_the_deepest_atom_whose_bonding_differs_from_the_bulks_angstrom": 4.0, "k_mesh": [4, 4, 1], "largest_force_eV_per_angstrom": 0.037, "relaxation_settled": true, "thickest_mixed_layer_angstrom": 0.0, "contact_atoms": 160, "contact_atoms_over_3.6_angstrom_from_the_semiconductors": 116, "structure_from_the_learned_potential": {"lattice_angstrom": [[4.468, 8.936, 0.0], [-8.936, 4.468, 0.0], [2.407, -0.032, 41.049]], "species": ["B", "B", "B", "B", "B", "B", "B", "B", "Ni", "Ni", "Ni", "Ni", "Ni", "Ni", "Ni", "Ni", "Ni", "Ni", "Ni", "Ni", "Ni", "Ni", "Ni", "Ni", "B", "B", "B", "B", "B", "B", "B", "B", "Ni", "Ni", "Ni", "Ni", "Ni", "Ni", "Ni", "Ni", "Ni", "Ni", "Ni", "Ni", "Ni", "Ni", "Ni", "Ni", "Te", "Te", "Te", "Te", "Te", "Cd", "Cd", "Cd", "Cd", "Cd", "Te", "Te", "Te", "Te", "Te", "Cd", "Zn", "Zn", "Zn", "Zn", "Zn", "Te", "Te", "Te", "Te", "Te", "Cd", "Cd", "Cd", "Cd", "Cd", "Te", "Te", "Te", "Te", "Te", "Zn", "Zn", "Zn", "Zn", "Zn", "Te", "Te", "Te", "Te", "Te", "Cd", "Cd", "Cd", "Cd", "Cd", "Te", "Te", "Te", "Te", "Te", "Zn", "Zn", "Zn", "Zn", "Zn", "Te", "Te", "Te", "Te", "Te", "Cd", "Cd", "Cd", "Cd", "Cd", "Te", "Te", "Te", "Te", "Te", "Zn", "Zn", "Te", "Zn", "Zn", "Te", "Te", "Te", "Te", "Zn", "Ni", "Ni", "Ni", "Ni", "Ni", "Ni", "Ni", "Ni", "Ni", "Ni", "Ni", "Ni", "Ni", "Ni", "Ni", "Ni", "B", "B", "B", "B", "B", "B", "B", "B", "Ni", "Ni", "Ni", "Ni", "Ni", "Ni", "Ni", "Ni", "Ni", "Ni", "Ni", "Ni", "Ni", "Ni", "Ni", "Ni", "B", "B", "B", "B", "B", "B", "B", "B", "Ni", "Ni", "Ni", "Ni", "Ni", "Ni", "Ni", "Ni", "Ni", "Ni", "Ni", "Ni", "Ni", "Ni", "Ni", "Ni", "B", "B", "B", "B", "B", "B", "B", "B", "Ni", "Ni", "Ni", "Ni", "Ni", "Ni", "Ni", "Ni", "Ni", "Ni", "Ni", "Ni", "Ni", "Ni", "Ni", "Ni", "B", "B", "B", "B", "B", "B", "B", "B", "Ni", "Ni", "Ni", "Ni", "Ni", "Ni", "Ni", "Ni", "Ni", "Ni", "Ni", "Ni", "Ni", "Ni", "Ni", "Ni"], "cartesian_positions_angstrom": [[1.041, 5.587, -17.418], [-5.672, 3.35, -17.42], [-3.434, 7.826, -17.418], [-1.197, 1.111, -17.418], [-4.551, 11.169, -17.413], [-2.316, 4.468, -17.421], [-6.783, 6.703, -17.399], [-0.083, 8.935, -17.396], [-2.309, 2.583, -16.405], [-2.322, 6.354, -16.404], [-4.198, 4.461, -16.402], [-0.43, 4.476, -16.4], [-6.772, 4.837, -16.392], [-1.943, 8.927, -16.39], [-6.795, 8.567, -16.387], [1.781, 8.944, -16.391], [-4.542, 9.309, -16.384], [-4.555, 13.029, -16.388], [2.526, 6.69, -16.381], [-2.69, 11.18, -16.384], [0.302, 2.229, -16.349], [-4.93, 6.71, -16.348], [-0.073, 7.081, -16.343], [-0.089, 10.789, -16.348], [-2.315, 4.468, -15.436], [-4.551, 11.169, -15.302], [-1.176, 1.129, -15.281], [-6.782, 6.703, -15.275], [-3.453, 7.807, -15.275], [-5.654, 3.33, -15.276], [-0.083, 8.936, -15.273], [1.02, 5.605, -15.266], [-3.382, 5.945, -14.335], [-1.239, 2.985, -14.34], [-0.836, 5.542, -14.331], [-3.797, 3.394, -14.334], [3.366, 8.227, -14.313], [-5.3, 7.775, -14.29], [-8.257, 5.624, -14.297], [-5.687, 5.185, -14.302], [-3.536, 9.647, -14.302], [1.065, 3.753, -14.289], [-1.604, 7.848, -14.294], [-3.024, 12.183, -14.298], [1.44, 10.032, -14.299], [-6.08, 10.153, -14.296], [-1.149, 10.42, -14.288], [0.977, 7.454, -14.279], [-2.305, 4.45, -12.525], [2.029, 8.678, -12.257], [-2.198, 9.215, -12.245], [-7.021, 4.583, -12.235], [-6.512, 8.808, -12.223], [-4.609, 11.18, -12.172], [-4.623, 6.526, -12.072], [0.009, 2.393, -12.078], [-0.334, 6.797, -12.04], [-4.411, 2.181, -12.044], [-0.368, 2.245, -9.278], [-4.035, 6.685, -9.3], [-4.131, 11.172, -9.39], [0.256, 6.694, -9.336], [-4.182, 2.224, -9.297], [-6.669, 6.703, -8.669], [-4.413, 4.363, -7.872], [-4.408, 9.076, -7.9], [-0.108, -0.16, -7.915], [-0.099, 4.588, -7.892], [-0.025, 8.918, -7.947], [-6.702, 4.468, -6.376], [2.234, 4.468, -6.376], [2.234, 8.936, -6.376], [-2.234, 4.468, -6.376], [-2.234, 8.936, -6.376], [-2.234, 11.169, -4.653], [-6.702, 6.702, -4.653], [2.234, 6.702, -4.653], [-2.234, 2.234, -4.653], [-2.234, 6.702, -4.653], [0.0, 11.169, -2.929], [-4.468, 6.702, -2.929], [-4.468, 11.169, -2.929], [0.0, 2.234, -2.929], [0.0, 6.702, -2.929], [-4.468, 4.468, -1.464], [-4.468, 8.936, -1.464], [0.0, 0.0, -1.464], [0.0, 4.468, -1.464], [0.0, 8.936, -1.464], [-6.702, 4.468, 0.0], [2.234, 4.468, 0.0], [2.234, 8.936, 0.0], [-2.234, 4.468, 0.0], [-2.234, 8.936, 0.0], [-2.234, 11.169, 1.724], [-6.702, 6.702, 1.724], [2.234, 6.702, 1.724], [-2.234, 2.234, 1.724], [-2.234, 6.702, 1.724], [0.0, 11.169, 3.447], [-4.468, 6.702, 3.447], [-4.468, 11.169, 3.447], [0.0, 2.234, 3.447], [0.0, 6.702, 3.447], [-4.468, 4.468, 4.912], [-4.468, 8.936, 4.912], [0.0, 0.0, 4.912], [0.0, 4.468, 4.912], [0.0, 8.936, 4.912], [-6.702, 4.468, 6.376], [2.234, 4.468, 6.376], [2.234, 8.936, 6.376], [-2.234, 4.468, 6.376], [-2.234, 8.936, 6.376], [-2.212, 11.153, 8.151], [-6.8, 6.703, 8.108], [2.187, 6.699, 8.1], [-2.248, 2.212, 8.146], [-2.063, 6.667, 8.142], [-0.034, 1.776, 9.765], [0.071, 7.34, 9.8], [-4.44, 2.674, 9.795], [-4.519, 11.442, 9.763], [-4.452, 6.56, 9.752], [-4.634, 9.019, 10.306], [0.36, 6.43, 12.201], [-6.814, 8.666, 12.195], [-0.152, 10.742, 12.219], [-0.192, 2.489, 12.226], [-1.958, 4.785, 12.222], [-2.568, 9.144, 12.26], [-6.418, 4.229, 12.294], [2.376, 8.878, 12.512], [-4.402, 6.527, 12.481], [-5.39, 8.198, 14.216], [-5.14, 3.231, 14.22], [-2.863, 7.674, 14.22], [1.243, 10.38, 14.238], [-0.955, 5.936, 14.234], [0.833, 7.832, 14.243], [-1.421, 3.351, 14.237], [-0.64, 1.057, 14.248], [1.165, 2.944, 14.24], [1.62, 5.551, 14.25], [-1.075, 9.618, 14.255], [-3.348, 5.13, 14.25], [-3.645, 10.115, 14.277], [-5.897, 5.632, 14.264], [3.408, 7.445, 14.312], [-3.259, 12.651, 14.309], [-3.282, 3.297, 15.207], [-5.482, 10.037, 15.229], [-1.022, 7.773, 15.212], [0.096, 4.438, 15.226], [-4.379, 6.674, 15.238], [-7.74, 5.579, 15.24], [-2.151, 11.139, 15.266], [2.32, 8.909, 15.342], [-0.282, 11.146, 16.3], [0.093, 2.586, 16.299], [0.079, 6.3, 16.301], [-4.398, 8.533, 16.322], [-2.521, 6.686, 16.319], [-2.16, 1.852, 16.326], [-4.017, 11.144, 16.334], [1.952, 4.45, 16.334], [0.441, 8.893, 16.332], [-4.364, 4.812, 16.329], [-6.235, 6.668, 16.334], [-1.773, 4.43, 16.331], [4.198, 8.927, 16.346], [-2.141, 9.269, 16.349], [2.322, 7.023, 16.362], [-6.61, 4.075, 16.367], [2.318, 8.908, 17.353], [-2.145, 11.139, 17.351], [0.086, 4.442, 17.342], [-4.378, 6.672, 17.355], [-7.726, 5.56, 17.37], [-3.262, 3.328, 17.364], [-1.034, 7.787, 17.368], [-5.499, 10.016, 17.376], [-1.4, 3.334, 18.412], [-5.866, 5.565, 18.421], [0.829, 7.799, 18.416], [-3.639, 10.03, 18.413], [1.192, 2.947, 18.402], [-3.269, 5.186, 18.416], [3.431, 7.418, 18.427], [-1.035, 9.653, 18.42], [1.576, 5.544, 18.418], [-2.888, 7.778, 18.416], [-0.654, 1.085, 18.422], [-5.113, 3.309, 18.405], [-1.015, 5.934, 18.402], [-5.487, 8.159, 18.419], [1.217, 10.4, 18.415], [-3.255, 12.628, 18.427], [0.088, 4.438, 19.456], [-4.378, 6.671, 19.461], [2.322, 8.907, 19.453], [-2.145, 11.14, 19.456], [-3.26, 3.323, 19.457], [-7.73, 5.556, 19.458], [-1.028, 7.79, 19.458], [-5.497, 10.022, 19.459], [-0.286, 11.15, 20.494], [4.181, 8.913, 20.5], [-2.52, 6.684, 20.502], [1.948, 4.444, 20.497], [-2.154, 1.828, 20.502], [-6.618, 4.065, 20.501], [0.081, 6.296, 20.492], [-4.386, 8.532, 20.5], [-1.766, 4.432, 20.495], [-6.234, 6.662, 20.504], [0.467, 8.9, 20.499], [-4.001, 11.131, 20.498], [-4.369, 4.812, 20.498], [0.098, 2.58, 20.493], [-2.136, 9.28, 20.5], [2.332, 7.048, 20.508], [-3.262, 3.32, 21.539], [-7.73, 5.553, 21.54], [-1.026, 7.79, 21.539], [-5.495, 10.021, 21.54], [-2.144, 11.139, 21.539], [2.324, 8.906, 21.544], [-4.378, 6.672, 21.543], [0.09, 4.438, 21.548], [-3.632, 10.028, 22.578], [0.836, 7.8, 22.579], [-5.873, 5.568, 22.595], [-1.402, 3.325, 22.574], [-1.032, 9.651, 22.579], [3.427, 7.409, 22.598], [-3.271, 5.184, 22.579], [1.204, 2.944, 22.573], [-5.12, 3.313, 22.577], [-0.654, 1.075, 22.58], [-2.878, 7.775, 22.597], [1.586, 5.55, 22.577], [-3.255, 12.625, 22.579], [1.222, 10.401, 22.596], [-5.482, 8.158, 22.582], [-1.021, 5.931, 22.574]]}, "structure_relaxed_in_r2scan": {"lattice_angstrom": [[4.468, 8.936, 0.0], [-8.936, 4.468, 0.0], [2.405, -0.028, 41.033]], "species": ["B", "B", "B", "B", "B", "B", "B", "B", "Ni", "Ni", "Ni", "Ni", "Ni", "Ni", "Ni", "Ni", "Ni", "Ni", "Ni", "Ni", "Ni", "Ni", "Ni", "Ni", "B", "B", "B", "B", "B", "B", "B", "B", "Ni", "Ni", "Ni", "Ni", "Ni", "Ni", "Ni", "Ni", "Ni", "Ni", "Ni", "Ni", "Ni", "Ni", "Ni", "Ni", "Te", "Te", "Te", "Te", "Te", "Cd", "Cd", "Cd", "Cd", "Cd", "Te", "Te", "Te", "Te", "Te", "Cd", "Zn", "Zn", "Zn", "Zn", "Zn", "Te", "Te", "Te", "Te", "Te", "Cd", "Cd", "Cd", "Cd", "Cd", "Te", "Te", "Te", "Te", "Te", "Zn", "Zn", "Zn", "Zn", "Zn", "Te", "Te", "Te", "Te", "Te", "Cd", "Cd", "Cd", "Cd", "Cd", "Te", "Te", "Te", "Te", "Te", "Zn", "Zn", "Zn", "Zn", "Zn", "Te", "Te", "Te", "Te", "Te", "Cd", "Cd", "Cd", "Cd", "Cd", "Te", "Te", "Te", "Te", "Te", "Zn", "Zn", "Te", "Zn", "Zn", "Te", "Te", "Te", "Te", "Zn", "Ni", "Ni", "Ni", "Ni", "Ni", "Ni", "Ni", "Ni", "Ni", "Ni", "Ni", "Ni", "Ni", "Ni", "Ni", "Ni", "B", "B", "B", "B", "B", "B", "B", "B", "Ni", "Ni", "Ni", "Ni", "Ni", "Ni", "Ni", "Ni", "Ni", "Ni", "Ni", "Ni", "Ni", "Ni", "Ni", "Ni", "B", "B", "B", "B", "B", "B", "B", "B", "Ni", "Ni", "Ni", "Ni", "Ni", "Ni", "Ni", "Ni", "Ni", "Ni", "Ni", "Ni", "Ni", "Ni", "Ni", "Ni", "B", "B", "B", "B", "B", "B", "B", "B", "Ni", "Ni", "Ni", "Ni", "Ni", "Ni", "Ni", "Ni", "Ni", "Ni", "Ni", "Ni", "Ni", "Ni", "Ni", "Ni", "B", "B", "B", "B", "B", "B", "B", "B", "Ni", "Ni", "Ni", "Ni", "Ni", "Ni", "Ni", "Ni", "Ni", "Ni", "Ni", "Ni", "Ni", "Ni", "Ni", "Ni"], "cartesian_positions_angstrom": [[1.038, 5.584, -17.426], [-5.672, 3.35, -17.429], [-3.435, 7.822, -17.426], [-1.198, 1.112, -17.426], [-4.551, 11.169, -17.432], [-2.316, 4.468, -17.418], [-6.784, 6.702, -17.412], [-0.083, 8.935, -17.407], [-2.316, 2.578, -16.4], [-2.316, 6.358, -16.399], [-4.206, 4.465, -16.398], [-0.425, 4.469, -16.394], [-6.777, 4.834, -16.369], [-1.95, 8.929, -16.369], [-6.792, 8.568, -16.366], [1.783, 8.941, -16.37], [-4.542, 9.313, -16.384], [-4.558, 13.025, -16.388], [2.525, 6.69, -16.38], [-2.693, 11.18, -16.381], [0.3, 2.217, -16.348], [-4.932, 6.718, -16.348], [-0.064, 7.08, -16.344], [-0.102, 10.79, -16.35], [-2.315, 4.467, -15.425], [-4.553, 11.169, -15.315], [-1.184, 1.133, -15.285], [-6.785, 6.701, -15.272], [-3.45, 7.801, -15.284], [-5.653, 3.336, -15.28], [-0.084, 8.935, -15.28], [1.016, 5.599, -15.271], [-3.382, 5.95, -14.333], [-1.245, 2.98, -14.333], [-0.834, 5.54, -14.327], [-3.802, 3.396, -14.331], [3.346, 8.219, -14.323], [-5.294, 7.769, -14.283], [-8.27, 5.628, -14.288], [-5.69, 5.186, -14.3], [-3.525, 9.654, -14.312], [1.063, 3.749, -14.29], [-1.604, 7.849, -14.295], [-3.039, 12.196, -14.306], [1.43, 10.03, -14.301], [-6.07, 10.137, -14.307], [-1.146, 10.424, -14.283], [0.968, 7.446, -14.269], [-2.31, 4.454, -12.533], [2.02, 8.692, -12.27], [-2.199, 9.202, -12.258], [-7.013, 4.588, -12.242], [-6.526, 8.802, -12.235], [-4.62, 11.182, -12.196], [-4.611, 6.526, -12.068], [-0.015, 2.396, -12.075], [-0.335, 6.777, -12.034], [-4.45, 2.226, -12.045], [-0.351, 2.25, -9.273], [-4.0, 6.68, -9.301], [-4.053, 11.178, -9.409], [0.32, 6.695, -9.342], [-4.109, 2.217, -9.308], [-6.644, 6.706, -8.737], [-4.422, 4.349, -7.874], [-4.415, 9.098, -7.896], [-0.115, -0.179, -7.915], [-0.1, 4.603, -7.892], [-0.038, 8.914, -7.953], [-6.702, 4.468, -6.376], [2.234, 4.468, -6.376], [2.234, 8.936, -6.376], [-2.234, 4.468, -6.376], [-2.234, 8.936, -6.376], [-2.234, 11.169, -4.653], [-6.702, 6.702, -4.653], [2.234, 6.702, -4.653], [-2.234, 2.234, -4.653], [-2.234, 6.702, -4.653], [0.0, 11.169, -2.929], [-4.468, 6.702, -2.929], [-4.468, 11.169, -2.929], [0.0, 2.234, -2.929], [0.0, 6.702, -2.929], [-4.468, 4.468, -1.464], [-4.468, 8.936, -1.464], [0.0, 0.0, -1.464], [0.0, 4.468, -1.464], [0.0, 8.936, -1.464], [-6.702, 4.468, 0.0], [2.234, 4.468, 0.0], [2.234, 8.936, 0.0], [-2.234, 4.468, 0.0], [-2.234, 8.936, 0.0], [-2.234, 11.169, 1.724], [-6.702, 6.702, 1.724], [2.234, 6.702, 1.724], [-2.234, 2.234, 1.724], [-2.234, 6.702, 1.724], [0.0, 11.169, 3.447], [-4.468, 6.702, 3.447], [-4.468, 11.169, 3.447], [0.0, 2.234, 3.447], [0.0, 6.702, 3.447], [-4.468, 4.468, 4.912], [-4.468, 8.936, 4.912], [0.0, 0.0, 4.912], [0.0, 4.468, 4.912], [0.0, 8.936, 4.912], [-6.702, 4.468, 6.376], [2.234, 4.468, 6.376], [2.234, 8.936, 6.376], [-2.234, 4.468, 6.376], [-2.234, 8.936, 6.376], [-2.244, 11.152, 8.141], [-6.8, 6.704, 8.101], [2.203, 6.701, 8.097], [-2.253, 2.214, 8.128], [-2.059, 6.672, 8.133], [-0.042, 1.788, 9.769], [0.073, 7.344, 9.803], [-4.45, 2.642, 9.795], [-4.519, 11.468, 9.785], [-4.446, 6.561, 9.757], [-4.632, 9.031, 10.252], [0.361, 6.454, 12.211], [-6.81, 8.637, 12.211], [-0.104, 10.728, 12.223], [-0.205, 2.463, 12.239], [-1.972, 4.778, 12.235], [-2.581, 9.144, 12.291], [-6.406, 4.246, 12.318], [2.376, 8.885, 12.529], [-4.418, 6.541, 12.479], [-5.402, 8.191, 14.231], [-5.132, 3.224, 14.224], [-2.869, 7.677, 14.238], [1.236, 10.382, 14.255], [-0.954, 5.943, 14.236], [0.828, 7.82, 14.262], [-1.423, 3.36, 14.241], [-0.636, 1.061, 14.27], [1.155, 2.934, 14.238], [1.613, 5.538, 14.248], [-1.082, 9.619, 14.248], [-3.348, 5.135, 14.259], [-3.645, 10.118, 14.29], [-5.895, 5.628, 14.286], [3.405, 7.444, 14.311], [-3.25, 12.647, 14.309], [-3.278, 3.293, 15.225], [-5.493, 10.04, 15.24], [-1.016, 7.776, 15.236], [0.094, 4.437, 15.245], [-4.382, 6.672, 15.27], [-7.74, 5.575, 15.265], [-2.148, 11.138, 15.295], [2.323, 8.908, 15.355], [-0.282, 11.157, 16.311], [0.105, 2.584, 16.31], [0.068, 6.299, 16.309], [-4.391, 8.528, 16.325], [-2.525, 6.68, 16.331], [-2.15, 1.857, 16.33], [-4.02, 11.133, 16.345], [1.956, 4.448, 16.322], [0.434, 8.903, 16.336], [-4.37, 4.814, 16.337], [-6.229, 6.673, 16.349], [-1.782, 4.43, 16.319], [4.206, 8.915, 16.355], [-2.141, 9.265, 16.334], [2.316, 7.02, 16.355], [-6.613, 4.077, 16.35], [2.318, 8.908, 17.361], [-2.147, 11.14, 17.368], [0.086, 4.44, 17.355], [-4.378, 6.672, 17.383], [-7.728, 5.56, 17.387], [-3.262, 3.328, 17.375], [-1.034, 7.792, 17.377], [-5.5, 10.018, 17.386], [-1.402, 3.335, 18.406], [-5.861, 5.561, 18.422], [0.831, 7.799, 18.413], [-3.642, 10.029, 18.413], [1.194, 2.946, 18.404], [-3.264, 5.187, 18.417], [3.429, 7.42, 18.424], [-1.036, 9.652, 18.414], [1.574, 5.545, 18.41], [-2.895, 7.785, 18.416], [-0.662, 1.084, 18.42], [-5.114, 3.313, 18.407], [-1.019, 5.937, 18.401], [-5.492, 8.162, 18.418], [1.215, 10.397, 18.41], [-3.255, 12.633, 18.422], [0.087, 4.44, 19.442], [-4.378, 6.674, 19.462], [2.32, 8.909, 19.452], [-2.144, 11.141, 19.454], [-3.258, 3.321, 19.455], [-7.729, 5.56, 19.458], [-1.031, 7.79, 19.455], [-5.501, 10.026, 19.459], [-0.285, 11.148, 20.492], [4.178, 8.917, 20.496], [-2.52, 6.681, 20.497], [1.944, 4.449, 20.494], [-2.155, 1.826, 20.495], [-6.619, 4.066, 20.499], [0.08, 6.292, 20.491], [-4.388, 8.531, 20.5], [-1.766, 4.43, 20.492], [-6.238, 6.666, 20.499], [0.467, 8.898, 20.494], [-4.006, 11.134, 20.493], [-4.37, 4.814, 20.496], [0.096, 2.587, 20.493], [-2.138, 9.28, 20.495], [2.327, 7.055, 20.501], [-3.264, 3.322, 21.534], [-7.735, 5.556, 21.535], [-1.024, 7.79, 21.533], [-5.494, 10.024, 21.535], [-2.146, 11.14, 21.53], [2.322, 8.908, 21.547], [-4.379, 6.673, 21.538], [0.089, 4.439, 21.541], [-3.629, 10.026, 22.573], [0.833, 7.801, 22.579], [-5.877, 5.567, 22.588], [-1.4, 3.328, 22.569], [-1.03, 9.655, 22.573], [3.428, 7.408, 22.59], [-3.273, 5.182, 22.578], [1.201, 2.95, 22.569], [-5.13, 3.319, 22.572], [-0.656, 1.078, 22.58], [-2.881, 7.779, 22.588], [1.577, 5.55, 22.572], [-3.262, 12.625, 22.573], [1.216, 10.404, 22.588], [-5.486, 8.164, 22.581], [-1.023, 5.928, 22.57]]}}, {"contact_face": "(110)", "contact_strains_percent": [6.0, -3.8], "area_angstrom2": 119.8, "formula": "B64Cd24Ni144Te54Zn24", "electron_barrier_eV": 0.84, "hole_barrier_eV": 0.63, "interface_energy_J_per_m2": 1.22, "rough_electron_barriers_at_the_semiconductors_upper_and_lower_faces_from_the_field_in_its_middle_eV": [1.02, 0.67], "depth_of_the_deepest_atom_whose_bonding_differs_from_the_bulks_angstrom": 3.4, "k_mesh": [4, 2, 1], "largest_force_eV_per_angstrom": 0.079, "relaxation_settled": true, "thickest_mixed_layer_angstrom": 0.0, "contact_atoms": 208, "contact_atoms_over_3.6_angstrom_from_the_semiconductors": 149, "structure_from_the_learned_potential": {"lattice_angstrom": [[8.936, 0.0, 0.0], [0.0, 13.403, 0.0], [-0.005, -2.552, 41.958]], "species": ["Ni", "Ni", "Ni", "Ni", "Ni", "Ni", "Ni", "Ni", "B", "B", "B", "B", "B", "B", "B", "B", "B", "B", "B", "B", "B", "B", "B", "B", "Ni", "Ni", "Ni", "Ni", "Ni", "Ni", "Ni", "Ni", "Ni", "Ni", "Ni", "Ni", "Ni", "Ni", "Ni", "Ni", "Ni", "Ni", "Ni", "Ni", "Ni", "Ni", "Ni", "Ni", "Te", "Te", "Te", "Te", "Te", "Te", "Cd", "Cd", "Cd", "Cd", "Cd", "Cd", "Te", "Te", "Te", "Te", "Te", "Te", "Zn", "Zn", "Zn", "Zn", "Zn", "Zn", "Te", "Te", "Te", "Te", "Te", "Te", "Cd", "Cd", "Cd", "Cd", "Cd", "Cd", "Te", "Te", "Te", "Te", "Te", "Te", "Zn", "Zn", "Zn", "Zn", "Zn", "Zn", "Te", "Te", "Te", "Te", "Te", "Te", "Cd", "Cd", "Cd", "Cd", "Cd", "Cd", "Te", "Te", "Te", "Te", "Te", "Te", "Zn", "Zn", "Zn", "Zn", "Zn", "Zn", "Te", "Te", "Te", "Te", "Te", "Te", "Cd", "Cd", "Cd", "Cd", "Cd", "Cd", "Te", "Te", "Te", "Te", "Te", "Te", "Zn", "Zn", "Zn", "Zn", "Te", "Te", "Te", "Te", "Zn", "Zn", "Te", "Te", "Ni", "Ni", "Ni", "Ni", "Ni", "Ni", "Ni", "Ni", "Ni", "Ni", "Ni", "Ni", "Ni", "Ni", "Ni", "Ni", "Ni", "Ni", "Ni", "Ni", "Ni", "Ni", "Ni", "Ni", "B", "B", "B", "B", "B", "B", "B", "B", "B", "B", "B", "B", "B", "B", "B", "B", "Ni", "Ni", "Ni", "Ni", "Ni", "Ni", "Ni", "Ni", "Ni", "Ni", "Ni", "Ni", "Ni", "Ni", "Ni", "Ni", "Ni", "Ni", "Ni", "Ni", "Ni", "Ni", "Ni", "Ni", "Ni", "Ni", "Ni", "Ni", "Ni", "Ni", "Ni", "Ni", "B", "B", "B", "B", "B", "B", "B", "B", "B", "B", "B", "B", "B", "B", "B", "B", "Ni", "Ni", "Ni", "Ni", "Ni", "Ni", "Ni", "Ni", "Ni", "Ni", "Ni", "Ni", "Ni", "Ni", "Ni", "Ni", "Ni", "Ni", "Ni", "Ni", "Ni", "Ni", "Ni", "Ni", "Ni", "Ni", "Ni", "Ni", "Ni", "Ni", "Ni", "Ni", "B", "B", "B", "B", "B", "B", "B", "B", "B", "B", "B", "B", "B", "B", "B", "B", "Ni", "Ni", "Ni", "Ni", "Ni", "Ni", "Ni", "Ni", "Ni", "Ni", "Ni", "Ni", "Ni", "Ni", "Ni", "Ni", "Ni", "Ni", "Ni", "Ni", "Ni", "Ni", "Ni", "Ni"], "cartesian_positions_angstrom": [[8.87, 1.444, -16.251], [4.443, 1.44, -16.254], [8.907, 8.114, -16.226], [4.468, 8.111, -16.225], [6.669, 4.788, -16.238], [2.2, 4.784, -16.243], [2.211, 11.496, -16.206], [6.68, 11.494, -16.158], [1.045, 3.098, -15.721], [3.309, 3.107, -15.721], [7.753, 3.11, -15.699], [5.535, 3.098, -15.705], [1.0, 13.155, -15.687], [3.431, 9.81, -15.67], [0.981, 9.812, -15.665], [3.426, 13.152, -15.681], [1.181, 6.452, -15.677], [3.269, 6.454, -15.671], [5.664, 6.453, -15.66], [7.725, 6.458, -15.656], [7.873, 9.824, -15.632], [5.476, 9.82, -15.629], [5.506, 13.141, -15.636], [7.854, 13.144, -15.628], [2.188, 1.423, -15.228], [8.898, 4.785, -15.192], [4.429, 4.782, -15.194], [2.224, 8.146, -15.142], [6.656, 1.408, -15.136], [6.693, 8.157, -15.09], [4.445, 11.485, -15.03], [8.916, 11.49, -15.03], [2.2, 10.342, -14.086], [2.234, 12.686, -14.062], [0.041, 6.91, -14.071], [4.509, 6.903, -14.07], [2.126, 3.583, -14.06], [6.663, 10.37, -13.995], [6.588, 3.594, -14.039], [8.817, 2.643, -14.012], [4.36, 2.632, -14.021], [0.013, 0.307, -13.952], [6.711, 12.671, -13.93], [4.479, 0.295, -13.952], [4.417, 9.256, -13.921], [8.89, 9.265, -13.919], [6.746, 5.982, -13.841], [2.276, 5.991, -13.859], [2.285, 1.366, -12.693], [0.082, 4.764, -12.636], [4.488, 4.756, -12.638], [2.142, 8.359, -12.613], [6.764, 1.385, -12.607], [6.599, 8.366, -12.566], [0.452, 11.516, -12.4], [3.978, 11.495, -12.396], [6.691, 11.445, -11.295], [6.73, 6.022, -10.836], [2.261, 6.162, -10.746], [2.234, 2.071, -9.803], [0.06, 11.223, -9.496], [4.395, 11.223, -9.494], [8.576, 2.258, -9.305], [4.828, 2.255, -9.304], [8.922, 6.657, -9.166], [4.513, 6.653, -9.165], [-0.03, -0.007, -7.883], [8.928, 4.373, -7.758], [8.93, 9.049, -7.876], [4.499, 13.396, -7.882], [4.478, 4.369, -7.758], [4.476, 9.048, -7.879], [6.702, 0.0, -6.376], [6.702, 4.468, -6.376], [6.702, 8.936, -6.376], [2.234, 13.403, -6.376], [2.234, 4.468, -6.376], [2.234, 8.936, -6.376], [6.702, 11.169, -4.653], [6.702, 2.234, -4.653], [6.702, 6.702, -4.653], [2.234, 11.169, -4.653], [2.234, 2.234, -4.653], [2.234, 6.702, -4.653], [0.0, 11.169, -2.929], [8.936, 2.234, -2.929], [0.0, 6.702, -2.929], [4.468, 11.169, -2.929], [4.468, 2.234, -2.929], [4.468, 6.702, -2.929], [0.0, 0.0, -1.464], [8.936, 4.468, -1.464], [8.936, 8.936, -1.464], [4.468, 13.403, -1.464], [4.468, 4.468, -1.464], [4.468, 8.936, -1.464], [6.702, 0.0, 0.0], [6.702, 4.468, 0.0], [6.702, 8.936, 0.0], [2.234, 13.403, 0.0], [2.234, 4.468, 0.0], [2.234, 8.936, 0.0], [6.702, 11.169, 1.724], [6.702, 2.234, 1.724], [6.702, 6.702, 1.724], [2.234, 11.169, 1.724], [2.234, 2.234, 1.724], [2.234, 6.702, 1.724], [0.0, 11.169, 3.447], [8.936, 2.234, 3.447], [0.0, 6.702, 3.447], [4.468, 11.169, 3.447], [4.468, 2.234, 3.447], [4.468, 6.702, 3.447], [0.0, 0.0, 4.912], [8.936, 4.468, 4.912], [8.936, 8.936, 4.912], [4.468, 13.403, 4.912], [4.468, 4.468, 4.912], [4.468, 8.936, 4.912], [6.702, 0.0, 6.376], [6.702, 4.468, 6.376], [6.702, 8.936, 6.376], [2.234, 13.403, 6.376], [2.234, 4.468, 6.376], [2.234, 8.936, 6.376], [6.902, 11.148, 8.062], [6.718, 2.233, 8.243], [6.493, 6.722, 8.06], [2.178, 11.196, 8.043], [2.251, 2.236, 8.246], [2.288, 6.677, 8.042], [8.868, 6.784, 9.598], [4.526, 11.077, 9.604], [0.066, 11.448, 9.822], [4.394, 6.423, 9.823], [4.489, 2.025, 10.137], [0.018, 2.443, 10.14], [3.441, 8.783, 10.416], [0.984, 9.084, 10.423], [4.474, 13.055, 11.319], [8.924, 4.818, 11.327], [6.8, 12.418, 12.804], [6.577, 5.445, 12.802], [2.159, 12.409, 12.819], [2.287, 5.464, 12.823], [0.074, 2.173, 12.874], [4.518, 2.291, 12.875], [8.851, 8.924, 12.949], [4.495, 8.938, 12.952], [4.434, 0.031, 14.029], [8.879, 4.431, 14.024], [6.627, 10.143, 14.144], [6.692, 7.719, 14.139], [8.902, 0.036, 14.151], [4.414, 4.426, 14.15], [2.167, 10.127, 14.189], [2.213, 7.735, 14.182], [2.176, 3.396, 14.255], [6.66, 1.071, 14.249], [2.194, 1.07, 14.254], [6.644, 3.394, 14.255], [4.445, 6.796, 14.314], [8.872, 11.068, 14.305], [8.927, 6.785, 14.322], [4.386, 11.077, 14.316], [8.887, 2.243, 15.25], [4.42, 2.217, 15.251], [6.646, 12.301, 15.351], [6.662, 5.565, 15.358], [2.187, 5.563, 15.372], [2.187, 12.303, 15.369], [4.41, 8.933, 15.466], [8.896, 8.931, 15.465], [5.45, 0.555, 15.85], [0.972, 3.907, 15.854], [7.865, 3.904, 15.852], [3.401, 0.557, 15.855], [7.856, 0.566, 15.876], [3.391, 3.894, 15.882], [5.452, 3.898, 15.88], [0.989, 0.565, 15.882], [5.592, 10.616, 15.914], [7.717, 7.25, 15.918], [7.706, 10.609, 15.918], [5.606, 7.254, 15.922], [1.118, 10.613, 15.93], [3.234, 10.611, 15.929], [1.142, 7.251, 15.931], [3.254, 7.254, 15.933], [6.657, 2.232, 16.402], [2.189, 2.232, 16.402], [6.654, 8.933, 16.455], [8.888, 5.583, 16.454], [4.422, 12.283, 16.449], [8.882, 12.272, 16.461], [4.426, 5.593, 16.466], [2.186, 8.932, 16.484], [8.893, 1.069, 17.629], [6.654, 11.127, 17.641], [8.899, 7.75, 17.644], [6.659, 4.396, 17.586], [4.428, 1.068, 17.622], [2.185, 11.128, 17.653], [4.434, 7.756, 17.65], [2.19, 4.393, 17.589], [2.194, 0.069, 17.586], [8.887, 10.109, 17.647], [2.2, 6.736, 17.656], [8.892, 3.395, 17.626], [6.661, 0.066, 17.581], [4.421, 10.114, 17.641], [6.667, 6.738, 17.646], [4.426, 3.394, 17.634], [8.892, 12.29, 18.846], [6.661, 8.931, 18.849], [8.896, 5.572, 18.846], [6.661, 2.231, 18.81], [4.426, 12.292, 18.841], [2.194, 8.931, 18.861], [4.43, 5.574, 18.852], [2.193, 2.232, 18.812], [1.096, 0.555, 19.341], [7.78, 10.608, 19.372], [1.06, 7.254, 19.377], [7.752, 3.905, 19.344], [5.563, 0.556, 19.339], [3.321, 10.609, 19.372], [5.537, 7.255, 19.377], [3.282, 3.906, 19.347], [7.749, 0.554, 19.342], [5.534, 10.607, 19.369], [7.79, 7.254, 19.374], [5.574, 3.905, 19.348], [3.29, 0.556, 19.339], [1.061, 10.607, 19.374], [3.327, 7.254, 19.379], [1.099, 3.903, 19.346], [8.894, 2.231, 19.868], [6.658, 12.283, 19.885], [8.893, 8.932, 19.904], [6.665, 5.583, 19.892], [4.428, 2.233, 19.869], [2.193, 12.285, 19.883], [4.431, 8.933, 19.904], [2.194, 5.582, 19.89], [6.66, 1.061, 21.08], [4.432, 11.108, 21.102], [6.667, 7.76, 21.101], [4.433, 4.404, 21.078], [2.193, 1.062, 21.077], [8.895, 11.108, 21.104], [2.198, 7.756, 21.096], [8.9, 4.404, 21.076], [8.895, 0.059, 21.073], [6.663, 10.102, 21.097], [8.898, 6.755, 21.111], [6.668, 3.405, 21.091], [4.427, 0.059, 21.072], [2.196, 10.105, 21.092], [4.436, 6.756, 21.113], [2.199, 3.406, 21.089], [6.663, 12.283, 22.292], [4.441, 8.929, 22.31], [6.669, 5.577, 22.303], [4.434, 2.23, 22.28], [2.194, 12.283, 22.284], [8.892, 8.929, 22.311], [2.202, 5.577, 22.299], [8.896, 2.231, 22.28], [7.771, 0.554, 22.804], [5.573, 10.608, 22.835], [7.748, 7.254, 22.844], [5.534, 3.907, 22.819], [3.307, 0.556, 22.799], [1.089, 10.605, 22.825], [3.293, 7.256, 22.836], [1.063, 3.907, 22.816], [5.546, 0.555, 22.805], [3.304, 10.603, 22.823], [5.586, 7.252, 22.843], [3.339, 3.904, 22.817], [1.073, 0.557, 22.8], [7.756, 10.606, 22.834], [1.104, 7.255, 22.835], [7.803, 3.905, 22.82], [6.665, 2.236, 23.334], [4.428, 12.282, 23.325], [6.667, 8.932, 23.383], [4.436, 5.588, 23.343], [2.197, 2.238, 23.324], [8.897, 12.282, 23.327], [2.199, 8.93, 23.352], [8.904, 5.589, 23.342], [4.42, 1.063, 24.526], [2.205, 11.095, 24.551], [4.44, 7.765, 24.55], [2.217, 4.421, 24.54], [8.879, 1.064, 24.528], [6.672, 11.099, 24.594], [8.9, 7.767, 24.55], [6.684, 4.426, 24.553], [6.65, 0.04, 24.548], [4.445, 10.093, 24.546], [6.671, 6.766, 24.62], [4.452, 3.408, 24.558], [2.181, 0.05, 24.524], [8.901, 10.095, 24.547], [2.202, 6.767, 24.59], [8.916, 3.41, 24.557]]}, "structure_relaxed_in_r2scan": {"lattice_angstrom": [[8.936, 0.0, 0.0], [0.0, 13.403, 0.0], [-0.012, -2.549, 41.959]], "species": ["Ni", "Ni", "Ni", "Ni", "Ni", "Ni", "Ni", "Ni", "B", "B", "B", "B", "B", "B", "B", "B", "B", "B", "B", "B", "B", "B", "B", "B", "Ni", "Ni", "Ni", "Ni", "Ni", "Ni", "Ni", "Ni", "Ni", "Ni", "Ni", "Ni", "Ni", "Ni", "Ni", "Ni", "Ni", "Ni", "Ni", "Ni", "Ni", "Ni", "Ni", "Ni", "Te", "Te", "Te", "Te", "Te", "Te", "Cd", "Cd", "Cd", "Cd", "Cd", "Cd", "Te", "Te", "Te", "Te", "Te", "Te", "Zn", "Zn", "Zn", "Zn", "Zn", "Zn", "Te", "Te", "Te", "Te", "Te", "Te", "Cd", "Cd", "Cd", "Cd", "Cd", "Cd", "Te", "Te", "Te", "Te", "Te", "Te", "Zn", "Zn", "Zn", "Zn", "Zn", "Zn", "Te", "Te", "Te", "Te", "Te", "Te", "Cd", "Cd", "Cd", "Cd", "Cd", "Cd", "Te", "Te", "Te", "Te", "Te", "Te", "Zn", "Zn", "Zn", "Zn", "Zn", "Zn", "Te", "Te", "Te", "Te", "Te", "Te", "Cd", "Cd", "Cd", "Cd", "Cd", "Cd", "Te", "Te", "Te", "Te", "Te", "Te", "Zn", "Zn", "Zn", "Zn", "Te", "Te", "Te", "Te", "Zn", "Zn", "Te", "Te", "Ni", "Ni", "Ni", "Ni", "Ni", "Ni", "Ni", "Ni", "Ni", "Ni", "Ni", "Ni", "Ni", "Ni", "Ni", "Ni", "Ni", "Ni", "Ni", "Ni", "Ni", "Ni", "Ni", "Ni", "B", "B", "B", "B", "B", "B", "B", "B", "B", "B", "B", "B", "B", "B", "B", "B", "Ni", "Ni", "Ni", "Ni", "Ni", "Ni", "Ni", "Ni", "Ni", "Ni", "Ni", "Ni", "Ni", "Ni", "Ni", "Ni", "Ni", "Ni", "Ni", "Ni", "Ni", "Ni", "Ni", "Ni", "Ni", "Ni", "Ni", "Ni", "Ni", "Ni", "Ni", "Ni", "B", "B", "B", "B", "B", "B", "B", "B", "B", "B", "B", "B", "B", "B", "B", "B", "Ni", "Ni", "Ni", "Ni", "Ni", "Ni", "Ni", "Ni", "Ni", "Ni", "Ni", "Ni", "Ni", "Ni", "Ni", "Ni", "Ni", "Ni", "Ni", "Ni", "Ni", "Ni", "Ni", "Ni", "Ni", "Ni", "Ni", "Ni", "Ni", "Ni", "Ni", "Ni", "B", "B", "B", "B", "B", "B", "B", "B", "B", "B", "B", "B", "B", "B", "B", "B", "Ni", "Ni", "Ni", "Ni", "Ni", "Ni", "Ni", "Ni", "Ni", "Ni", "Ni", "Ni", "Ni", "Ni", "Ni", "Ni", "Ni", "Ni", "Ni", "Ni", "Ni", "Ni", "Ni", "Ni"], "cartesian_positions_angstrom": [[8.876, 1.44, -16.243], [4.453, 1.437, -16.242], [8.916, 8.106, -16.227], [4.474, 8.104, -16.226], [6.672, 4.782, -16.224], [2.203, 4.776, -16.221], [2.208, 11.486, -16.21], [6.675, 11.484, -16.168], [1.048, 3.098, -15.72], [3.344, 3.102, -15.722], [7.785, 3.105, -15.703], [5.544, 3.097, -15.706], [1.018, 13.156, -15.696], [3.41, 9.808, -15.688], [1.005, 9.809, -15.682], [3.394, 13.154, -15.694], [1.137, 6.455, -15.683], [3.311, 6.459, -15.683], [5.619, 6.456, -15.672], [7.765, 6.462, -15.672], [7.851, 9.821, -15.651], [5.501, 9.817, -15.643], [5.529, 13.141, -15.642], [7.818, 13.144, -15.642], [2.194, 1.42, -15.203], [8.901, 4.788, -15.14], [4.437, 4.784, -15.143], [2.231, 8.143, -15.137], [6.664, 1.402, -15.118], [6.699, 8.161, -15.096], [4.443, 11.485, -15.063], [8.907, 11.489, -15.064], [2.2, 10.329, -14.075], [2.208, 12.683, -14.057], [0.028, 6.924, -14.003], [4.495, 6.917, -14.002], [2.174, 3.569, -14.04], [6.668, 10.352, -13.97], [6.636, 3.59, -14.027], [8.865, 2.628, -13.992], [4.412, 2.619, -13.996], [-0.018, 0.294, -13.973], [6.682, 12.661, -13.913], [4.451, 0.282, -13.97], [4.411, 9.268, -13.964], [8.886, 9.276, -13.964], [6.732, 5.976, -13.921], [2.262, 5.978, -13.935], [2.306, 1.362, -12.684], [0.119, 4.752, -12.61], [4.504, 4.745, -12.612], [2.05, 8.327, -12.622], [6.776, 1.405, -12.605], [6.491, 8.303, -12.589], [0.419, 11.51, -12.43], [3.993, 11.49, -12.428], [6.686, 11.453, -11.311], [6.763, 5.96, -10.83], [2.289, 6.117, -10.743], [2.231, 2.126, -9.815], [0.073, 11.246, -9.504], [4.382, 11.243, -9.504], [8.566, 2.26, -9.308], [4.834, 2.258, -9.312], [8.942, 6.659, -9.17], [4.535, 6.653, -9.17], [-0.03, 0.005, -7.881], [8.928, 4.375, -7.767], [8.927, 9.068, -7.889], [4.496, 13.409, -7.882], [4.476, 4.37, -7.768], [4.477, 9.063, -7.891], [6.702, 0.0, -6.376], [6.702, 4.468, -6.376], [6.702, 8.936, -6.376], [2.234, 13.403, -6.376], [2.234, 4.468, -6.376], [2.234, 8.936, -6.376], [6.702, 11.169, -4.653], [6.702, 2.234, -4.653], [6.702, 6.702, -4.653], [2.234, 11.169, -4.653], [2.234, 2.234, -4.653], [2.234, 6.702, -4.653], [0.0, 11.169, -2.929], [8.936, 2.234, -2.929], [0.0, 6.702, -2.929], [4.468, 11.169, -2.929], [4.468, 2.234, -2.929], [4.468, 6.702, -2.929], [0.0, 0.0, -1.464], [8.936, 4.468, -1.464], [8.936, 8.936, -1.464], [4.468, 13.403, -1.464], [4.468, 4.468, -1.464], [4.468, 8.936, -1.464], [6.702, 0.0, 0.0], [6.702, 4.468, 0.0], [6.702, 8.936, 0.0], [2.234, 13.403, 0.0], [2.234, 4.468, 0.0], [2.234, 8.936, 0.0], [6.702, 11.169, 1.724], [6.702, 2.234, 1.724], [6.702, 6.702, 1.724], [2.234, 11.169, 1.724], [2.234, 2.234, 1.724], [2.234, 6.702, 1.724], [0.0, 11.169, 3.447], [8.936, 2.234, 3.447], [0.0, 6.702, 3.447], [4.468, 11.169, 3.447], [4.468, 2.234, 3.447], [4.468, 6.702, 3.447], [0.0, 0.0, 4.912], [8.936, 4.468, 4.912], [8.936, 8.936, 4.912], [4.468, 13.403, 4.912], [4.468, 4.468, 4.912], [4.468, 8.936, 4.912], [6.702, 0.0, 6.376], [6.702, 4.468, 6.376], [6.702, 8.936, 6.376], [2.234, 13.403, 6.376], [2.234, 4.468, 6.376], [2.234, 8.936, 6.376], [6.876, 11.147, 8.066], [6.708, 2.232, 8.252], [6.512, 6.724, 8.066], [2.205, 11.202, 8.054], [2.241, 2.234, 8.26], [2.249, 6.669, 8.055], [8.859, 6.744, 9.656], [4.529, 11.12, 9.657], [0.06, 11.436, 9.804], [4.393, 6.435, 9.805], [4.475, 2.037, 10.143], [0.005, 2.428, 10.143], [3.456, 8.795, 10.393], [0.985, 9.072, 10.397], [4.462, 13.094, 11.432], [8.93, 4.773, 11.435], [6.857, 12.385, 12.799], [6.526, 5.47, 12.802], [2.101, 12.347, 12.823], [2.347, 5.516, 12.821], [0.034, 2.179, 12.874], [4.439, 2.278, 12.876], [8.799, 8.902, 12.915], [4.557, 8.957, 12.915], [4.437, 0.044, 14.062], [8.89, 4.411, 14.062], [6.655, 10.14, 14.143], [6.666, 7.72, 14.148], [8.905, 0.046, 14.157], [4.433, 4.412, 14.159], [2.207, 10.12, 14.231], [2.17, 7.738, 14.232], [2.197, 3.402, 14.225], [6.668, 1.059, 14.232], [2.197, 1.058, 14.229], [6.658, 3.393, 14.237], [4.407, 6.792, 14.249], [8.91, 11.069, 14.25], [8.899, 6.76, 14.267], [4.414, 11.097, 14.265], [8.895, 2.233, 15.269], [4.43, 2.222, 15.27], [6.654, 12.293, 15.328], [6.671, 5.564, 15.332], [2.185, 5.554, 15.348], [2.203, 12.305, 15.35], [4.408, 8.932, 15.407], [8.911, 8.926, 15.408], [5.477, 0.555, 15.856], [1.002, 3.9, 15.858], [7.85, 3.898, 15.861], [3.388, 0.557, 15.86], [7.839, 0.561, 15.885], [3.375, 3.894, 15.888], [5.488, 3.895, 15.889], [1.017, 0.562, 15.888], [5.566, 10.617, 15.916], [7.755, 7.242, 15.921], [7.761, 10.611, 15.921], [5.56, 7.247, 15.922], [1.096, 10.613, 15.938], [3.288, 10.616, 15.937], [1.096, 7.24, 15.938], [3.288, 7.246, 15.938], [6.663, 2.227, 16.41], [2.195, 2.23, 16.403], [6.66, 8.93, 16.417], [8.892, 5.578, 16.442], [4.433, 12.28, 16.439], [8.89, 12.271, 16.448], [4.433, 5.589, 16.448], [2.193, 8.929, 16.468], [8.895, 1.067, 17.619], [6.664, 11.115, 17.625], [8.891, 7.76, 17.64], [6.667, 4.406, 17.595], [4.43, 1.067, 17.61], [2.194, 11.121, 17.641], [4.424, 7.764, 17.645], [2.197, 4.4, 17.598], [2.196, 0.057, 17.597], [8.897, 10.094, 17.644], [2.191, 6.738, 17.643], [8.899, 3.39, 17.612], [6.661, 0.05, 17.592], [4.43, 10.098, 17.638], [6.656, 6.744, 17.627], [4.432, 3.391, 17.621], [8.897, 12.285, 18.83], [6.662, 8.928, 18.83], [8.897, 5.57, 18.828], [6.663, 2.228, 18.806], [4.43, 12.287, 18.824], [2.194, 8.928, 18.851], [4.429, 5.572, 18.832], [2.196, 2.228, 18.806], [1.089, 0.555, 19.346], [7.787, 10.606, 19.369], [1.063, 7.25, 19.375], [7.767, 3.9, 19.348], [5.556, 0.555, 19.344], [3.326, 10.608, 19.372], [5.536, 7.252, 19.372], [3.297, 3.901, 19.35], [7.767, 0.553, 19.346], [5.537, 10.607, 19.368], [7.789, 7.251, 19.37], [5.564, 3.902, 19.349], [3.307, 0.557, 19.345], [1.066, 10.607, 19.374], [3.324, 7.25, 19.376], [1.09, 3.9, 19.349], [8.896, 2.229, 19.874], [6.661, 12.28, 19.879], [8.892, 8.928, 19.902], [6.665, 5.58, 19.884], [4.43, 2.23, 19.874], [2.197, 12.284, 19.88], [4.432, 8.93, 19.901], [2.194, 5.577, 19.886], [6.667, 1.062, 21.078], [4.431, 11.114, 21.099], [6.663, 7.762, 21.094], [4.43, 4.411, 21.079], [2.2, 1.064, 21.076], [8.896, 11.114, 21.1], [2.194, 7.758, 21.095], [8.897, 4.411, 21.079], [8.9, 0.046, 21.077], [6.663, 10.094, 21.092], [8.895, 6.744, 21.102], [6.663, 3.397, 21.086], [4.433, 0.046, 21.077], [2.196, 10.098, 21.092], [4.43, 6.744, 21.103], [2.195, 3.397, 21.085], [6.665, 12.279, 22.285], [4.437, 8.928, 22.3], [6.666, 5.575, 22.296], [4.433, 2.227, 22.278], [2.197, 12.282, 22.28], [8.893, 8.927, 22.3], [2.198, 5.573, 22.293], [8.898, 2.227, 22.278], [7.777, 0.552, 22.804], [5.562, 10.603, 22.826], [7.762, 7.253, 22.83], [5.534, 3.904, 22.815], [3.312, 0.553, 22.802], [1.082, 10.601, 22.821], [3.303, 7.254, 22.827], [1.064, 3.905, 22.814], [5.552, 0.552, 22.804], [3.308, 10.602, 22.821], [5.568, 7.253, 22.829], [3.334, 3.904, 22.814], [1.08, 0.554, 22.802], [7.765, 10.603, 22.826], [1.092, 7.254, 22.826], [7.798, 3.904, 22.816], [6.666, 2.232, 23.344], [4.43, 12.28, 23.342], [6.664, 8.928, 23.38], [4.432, 5.584, 23.353], [2.198, 2.234, 23.337], [8.899, 12.281, 23.342], [2.197, 8.926, 23.356], [8.9, 5.584, 23.353], [4.434, 1.069, 24.531], [2.192, 11.103, 24.546], [4.439, 7.766, 24.554], [2.201, 4.41, 24.549], [8.893, 1.07, 24.531], [6.658, 11.104, 24.577], [8.898, 7.768, 24.553], [6.669, 4.418, 24.555], [6.664, 0.041, 24.552], [4.432, 10.091, 24.553], [6.669, 6.754, 24.594], [4.436, 3.396, 24.554], [2.196, 0.051, 24.535], [8.887, 10.093, 24.554], [2.201, 6.753, 24.574], [8.899, 3.396, 24.555]]}}], "notes_on_the_results": {"notes": ["in cells 1 and 2 the two interfaces together are rich in the semiconductor's anions, as the search could choose among a face's endings and add atoms; a real contact with fewer to draw on could have another barrier", "the search could add or remove atoms at the chemical potentials given, as if from a reservoir, and the interface energy includes what that gained; had the two crystals been their only source, with pure elements left over or the alloy's proportions shifted, the same cells would give 1.70 J/m², or less if those elements reacted in turn", "along (001) this ordered alloy is a stack of pure planes, and the search tried only three of each face's four endings, so which parent compound's layer meets the contact, and a surplus of up to a plane, may come from that limit or from only a slight preference"]}, "run_times": ["structure search with the learned potential PET-MAD, 5 runs (229 to 319 atoms): 1,171 to 2,196 s each on 16 vCPUs (AMD EPYC).", "r²SCAN relaxation in our DFT code, 2 runs (246 to 310 atoms): 231 to 563 s each on 60 vCPUs (Intel Xeon).", "r²SCAN single point in our DFT code (246 atoms): 6,260 s on 60 vCPUs (Intel Xeon).", "r²SCAN single point in our DFT code (310 atoms): 492 s on 60 vCPUs (AMD EPYC)."]}